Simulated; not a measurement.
{"molecule": "Hdmae", "what": "How 2-dimethylaminoethanol ionises, takes up an electron and breaks into ions, in the gas", "formula": "C4H11NO", "smiles": "CN(C)CCO", "about": "Each species is calculated as one molecule in vacuum, in its lowest form found. Molecules are chosen to fill series, and some have never been made.", "method": {"program": "PySCF 2.15.1, with density fitting. Our own code converges most of its orbitals, by direct minimisation, moves the atoms, and does some of its sums in a faster order.", "structures": "Relaxed in ωB97X-D3(BJ) and def2-TZVP (def2-SVP on C and H past 12 atoms), with core potentials beyond Kr, and with diffuse s and p functions for an anion. Differences of its forces gave the harmonic vibrations. Hirshfeld's charges and spins rest on spherical, spin-restricted Hartree–Fock atoms in their ground configurations, with fractional fillings.", "search": "A neutral's shapes, conformers and spins were searched with the learned potential OrbMol-v2, and then with DFT. Each ion was relaxed in its likely spins, first in def2-SVP, from the neutral's structure, from forms that the potential proposed and, with up to 8 atoms, from stretched and bent ones. NMe2⁺ also started with a hydrogen moved on to the radical's N, O or S. An ion is given in the lowest form that any start reached, even if its bonds changed. Other isomers weren't searched for, and may lie lower. dmae⁺ was also given a start with a hydrogen moved on to its N. For dmae⁺, a low form with other bonds that the search had passed over was then tried in ωB97M-V. Whatever its spin, such a further form is given only if, with the shared terms, it's over 0.05 eV below the first in ωB97M-V, and below it in another functional too.", "energies": "Differences of single points on those structures, with all electrons and scalar relativity (X2C), in x2c-TZVPPall with diffuse s, p and d functions (on H, x2c-TZVPall with a diffuse s). Each electronic state is the lowest found in ωB97X-D3(BJ), and the other methods start from it. Open shells are unrestricted, and so is a singlet where that was found to lower it. The main method is ωB97M-V, whose VV10 term is added after convergence, and B2GP-PLYP is a double hybrid. Each species has the spin that is lowest in ωB97M-V, unless all three other functionals put another lower. PBE0, and r²SCAN more so, tend to spread a hole or an extra electron too widely, which makes such ions too stable. An anion counts only if it holds its electron, in ωB97M-V and at its own structure, since the energy of one that doesn't depends on the basis.", "CCSD(T)": "On BHandHLYP's determinant of the same state, in x2c-QZVPPall with diffuse s to f functions (on H, x2c-TZVPPall with diffuse s and p). The empty orbitals are cut to the natural ones with fillings over about 10⁻⁴, and MP2 adds the rest. The valence is correlated, with the outer core of groups 1 to 12 and the filled d shell of groups 13 and 14. It isn't extrapolated to a complete basis.", "shared_terms": "Every method's value includes the same spin–orbit shift, from two-component X2C with Boettger's screening, in a split-valence basis, with 30% exact and 70% non-collinear Slater exchange, whose spin part is scaled where a transition metal's spin would otherwise change. In tests that scaling itself lowered a state by up to 0.14 eV (2% of an ionisation energy), and which states had it isn't recorded. The shift can also miss much of a degenerate level's lowering, which matters most in small radicals of heavy metals. Adiabatic values and thresholds are for 0 K, with the same unscaled zero-point energies. Vertical ones have none. An affinity is positive where the anion lies below the neutral.", "neutrals_whose_search_was_refined_in_PBE0-D3(BJ)_in_dft": ["NMe2", "OH", "dmae"]}, "checks_against_measurements": ["On 58 measured vertical ionisation energies of main-group molecules (all closed-shell, and mostly halides, hydrides and organics), ωB97M-V is off by a mean of 0.14 eV (1.3%), which passes the limit of 3% that was set beforehand, as do its trends. Its mean signed error is -0.7%, and its largest is 0.64 eV. Its differences between related molecules are 8% off, and 123 of the 123 that are clearly not zero have the right sign. The other methods' mean errors are PBE0-D3(BJ) 2.6% on 58, r²SCAN-D4 3.9% on 58, B2GP-PLYP-D3(BJ) 1.5% on 58, CCSD(T) 0.8% on 57.", "On 34 measured adiabatic ionisation energies of main-group molecules (mostly small hydrides, halides and alkyls, and none of Ga, In, Sn or Zn), ωB97M-V is off by a mean of 0.16 eV (1.6%), which passes the limit of 3% that was set beforehand, as do its trends. Its mean signed error is -1.5%, and its largest is 0.49 eV. Its differences between related molecules are 6% off, and 62 of the 63 that are clearly not zero have the right sign. The other methods' mean errors are PBE0-D3(BJ) 2.0% on 52, r²SCAN-D4 2.6% on 52, B2GP-PLYP-D3(BJ) 1.4% on 52, CCSD(T) 0.7% on 52. Cases that ωB97M-V was probably fitted to don't count for it.", "On 16 measured thresholds of dissociative ionisation (of halomethanes, three hydrides and three carbonyls), ωB97M-V is off by a mean of 0.25 eV (2.1%), which passes the limit of 3% that was set beforehand, as do its trends. Its mean signed error is -2.1%, and its largest is 0.86 eV. Its differences between related molecules are 8% off, and 20 of the 21 that are clearly not zero have the right sign. The other methods' mean errors are PBE0-D3(BJ) 0.8% on 16, r²SCAN-D4 2.1% on 16, B2GP-PLYP-D3(BJ) 4.0% on 16, CCSD(T) 1.0% on 14.", "Vertical affinities and the other thresholds have no check of their own."], "check_of_the_search": "120 of these molecules, of up to 25 atoms, were drawn at random and calculated again from other starts, with twice the search. Of 63 main-group ones, 59 kept their ionisation energies and adiabatic affinity within 0.05 eV (about 0.5% of an ionisation energy), and in 1 a value changed by over 0.2 eV or only one search found the ion. Of 57 with a transition metal, 54 kept their ionisation energies and adiabatic affinity within 0.05 eV (about 0.5% of an ionisation energy), and in none a value changed by over 0.2 eV or only one search found the ion.", "check_in_a_second_code": "Psi4 1.11 repeated ωB97M-V's single points for 56 small molecules drawn at random, from its own first guess and with no search for the electronic state. Of 99 adiabatic ionisation energies and affinities, 88 agree within 0.02 eV (about 0.2% of an ionisation energy, or 1% of an affinity), and 9 differ by over 0.1 eV. In 8 of those Psi4's total energies are the higher, as they would be if it stopped in a higher state. The median difference is 0.3 meV. ", "ionisation": {"vertical_ionisation_energy": {"eV": {"ωB97M-V": 8.82, "PBE0-D3(BJ)": 8.63, "r²SCAN-D4": 8.44, "B2GP-PLYP-D3(BJ)": 8.81, "CCSD(T)": 8.89}, "agreement": "They agree on its sign, and span 0.45 eV (5% of ωB97M-V's).", "of_which_eV": {"spin–orbit": 0.0}}, "adiabatic_ionisation_energy": {"eV": {"ωB97M-V": 7.6, "PBE0-D3(BJ)": 7.44, "r²SCAN-D4": 7.34, "B2GP-PLYP-D3(BJ)": 7.57, "CCSD(T)": 7.69}, "agreement": "They agree on its sign, and span 0.35 eV (5% of ωB97M-V's).", "of_which_eV": {"zero-point": -0.04, "spin–orbit": 0.0}}, "the_ion's_relaxation_from_the_neutral's_structure_in_ωB97M-V_eV": -1.18, "the_orbital_that_is_emptied_in_ωB97M-V": {"percent_on": {"N 2p": 65, "H 1s": 22, "C 2p": 6}, "rms_radius_Å": 1.6, "without_that_electron_it_is_a": "doublet"}}, "attachment": {"notes": ["At the neutral's structure, Hdmae⁻ isn't bound in these calculations, so no vertical affinity is given.", "No form of Hdmae⁻ was found that holds its electron and lies less than 1 eV above Hdmae, in ωB97X-D3(BJ) and without zero-point energy.", "With its dipole of 2.6 D in ωB97M-V, the neutral may hold an electron very weakly at its own structure, farther out than these bases reach."]}, "breaking": {"a_threshold_is": "The least energy that an electron has to bring, for two parts at rest in their lowest forms. An ion can appear later than that, since no barrier or rate of breaking is calculated, and attachment happens only at the molecule's resonances, which aren't calculated either. A negative threshold means that the step gives out energy. To break a bond into neutrals or an ion pair, an electron usually has to excite the molecule first, which can take several eV more than the energy given. Only the breaks that are listed were calculated, and another, such as one within a ligand or the loss of H2 or HX, may need less.", "breaks": [{"parts": [{"species": "CH2NMe2", "name": "dimethylaminomethyl radical", "spins": {"CH2NMe2": "doublet", "CH2NMe2⁺": "singlet", "CH2NMe2⁻": "singlet"}, "in_ωB97M-V_eV": {"adiabatic ionisation energy": 5.52, "adiabatic electron affinity": -0.33}}, {"species": "CH2OH", "name": "hydroxymethyl radical", "spins": {"CH2OH": "doublet", "CH2OH⁺": "singlet", "CH2OH⁻": "singlet"}, "in_ωB97M-V_eV": {"adiabatic ionisation energy": 7.48, "adiabatic electron affinity": -0.22}}], "thresholds": [{"bond dissociation energy at 0 K": "Hdmae → CH2NMe2 + CH2OH", "eV": {"ωB97M-V": 3.34, "PBE0-D3(BJ)": 3.21, "r²SCAN-D4": 3.02, "B2GP-PLYP-D3(BJ)": 3.26, "CCSD(T)": 3.41}, "agreement": "They agree on its sign, and span 0.39 eV (12% of ωB97M-V's).", "of_which_eV": {"zero-point": -0.29, "spin–orbit": 0.0}}, {"dissociative ionisation": "e⁻ + Hdmae → CH2NMe2⁺ + CH2OH + 2 e⁻", "eV": {"ωB97M-V": 8.85, "PBE0-D3(BJ)": 8.84, "r²SCAN-D4": 8.69, "B2GP-PLYP-D3(BJ)": 8.73, "CCSD(T)": 8.87}, "agreement": "They agree on its sign, and span 0.18 eV (2% of ωB97M-V's).", "of_which_eV": {"zero-point": -0.18, "spin–orbit": 0.0}, "dissociation_energy_of_Hdmae⁺_into_these_in_ωB97M-V_eV": 1.26}, {"dissociative ionisation": "e⁻ + Hdmae → CH2NMe2 + CH2OH⁺ + 2 e⁻", "eV": {"ωB97M-V": 10.81, "PBE0-D3(BJ)": 10.86, "r²SCAN-D4": 10.76, "B2GP-PLYP-D3(BJ)": 10.77, "CCSD(T)": 10.92}, "agreement": "They agree on its sign, and span 0.16 eV (1% of ωB97M-V's).", "of_which_eV": {"zero-point": -0.2, "spin–orbit": 0.0}, "dissociation_energy_of_Hdmae⁺_into_these_in_ωB97M-V_eV": 3.22}, {"dissociative attachment": "e⁻ + Hdmae → CH2NMe2⁻ + CH2OH", "eV": {"ωB97M-V": 3.67, "PBE0-D3(BJ)": 3.66, "r²SCAN-D4": 3.43, "B2GP-PLYP-D3(BJ)": 3.63, "CCSD(T)": 3.63}, "agreement": "They agree on its sign, and span 0.24 eV (7% of ωB97M-V's).", "of_which_eV": {"zero-point": -0.36, "spin–orbit": 0.0}}, {"dissociative attachment": "e⁻ + Hdmae → CH2NMe2 + CH2OH⁻", "eV": {"ωB97M-V": 3.56, "PBE0-D3(BJ)": 3.62, "r²SCAN-D4": 3.45, "B2GP-PLYP-D3(BJ)": 3.57, "CCSD(T)": 3.61}, "agreement": "They agree on its sign, and span 0.17 eV (5% of ωB97M-V's).", "of_which_eV": {"zero-point": -0.33, "spin–orbit": 0.0}}, {"ion pair": "e⁻ + Hdmae → CH2NMe2⁺ + CH2OH⁻ + e⁻", "eV": {"ωB97M-V": 9.07, "PBE0-D3(BJ)": 9.24, "r²SCAN-D4": 9.12, "B2GP-PLYP-D3(BJ)": 9.05, "CCSD(T)": 9.07}, "agreement": "They agree on its sign, and span 0.19 eV (2% of ωB97M-V's).", "of_which_eV": {"zero-point": -0.22, "spin–orbit": 0.0}}]}, {"parts": [{"species": "NMe2", "name": "dimethylaminyl radical", "spins": {"NMe2": "doublet", "NMe2⁺": "singlet", "NMe2⁻": "singlet"}, "in_ωB97M-V_eV": {"adiabatic ionisation energy, to NMe2⁺ (rearranged)": 5.76, "adiabatic electron affinity": 0.47}, "notes": ["NMe2⁺ has 1 stretched or broken C–H bond (1.97 Å) and 1 new N–H contact at a bonding distance (1.02 Å).", "In the search's def2-SVP, the lowest form with the neutral's bonds is a triplet 3.2 eV higher, which may not be a minimum."]}, {"species": "CH2CH2OH", "spins": {"CH2CH2OH": "doublet", "CH2CH2OH⁺": "singlet", "CH2CH2OH⁻": "singlet"}, "in_ωB97M-V_eV": {"adiabatic ionisation energy, to CH2CH2OH⁺ (rearranged)": 6.29, "adiabatic electron affinity": 0.64}, "notes": ["CH2CH2OH⁺ has 1 stretched or broken C–H bond (2.07 Å) and 1 new C–H contact at a bonding distance (1.10 Å).", "In the search's def2-SVP, the lowest form with the neutral's bonds is a triplet 4.2 eV higher, which may not be a minimum."]}], "thresholds": [{"bond dissociation energy at 0 K": "Hdmae → NMe2 + CH2CH2OH", "eV": {"ωB97M-V": 3.39, "PBE0-D3(BJ)": 3.24, "r²SCAN-D4": 2.99, "B2GP-PLYP-D3(BJ)": 3.32, "CCSD(T)": 3.45}, "agreement": "They agree on its sign, and span 0.46 eV (14% of ωB97M-V's).", "of_which_eV": {"zero-point": -0.33, "spin–orbit": 0.0}}, {"dissociative ionisation": "e⁻ + Hdmae → NMe2⁺ (rearranged) + CH2CH2OH + 2 e⁻", "eV": {"ωB97M-V": 9.15, "PBE0-D3(BJ)": 9.13, "r²SCAN-D4": 8.98, "B2GP-PLYP-D3(BJ)": 9.05, "CCSD(T)": 9.18}, "agreement": "They agree on its sign, and span 0.20 eV (2% of ωB97M-V's).", "of_which_eV": {"zero-point": -0.18, "spin–orbit": 0.0}, "dissociation_energy_of_Hdmae⁺_into_these_in_ωB97M-V_eV": 1.55}, {"dissociative ionisation": "e⁻ + Hdmae → NMe2 + CH2CH2OH⁺ (rearranged) + 2 e⁻", "eV": {"ωB97M-V": 9.68, "PBE0-D3(BJ)": 9.65, "r²SCAN-D4": 9.46, "B2GP-PLYP-D3(BJ)": 9.68, "CCSD(T)": 9.86}, "agreement": "They agree on its sign, and span 0.40 eV (4% of ωB97M-V's).", "of_which_eV": {"zero-point": -0.24, "spin–orbit": 0.0}, "dissociation_energy_of_Hdmae⁺_into_these_in_ωB97M-V_eV": 2.08}, {"dissociative attachment": "e⁻ + Hdmae → NMe2⁻ + CH2CH2OH", "eV": {"ωB97M-V": 2.93, "PBE0-D3(BJ)": 2.84, "r²SCAN-D4": 2.59, "B2GP-PLYP-D3(BJ)": 2.86, "CCSD(T)": 2.93}, "agreement": "They agree on its sign, and span 0.34 eV (12% of ωB97M-V's).", "of_which_eV": {"zero-point": -0.41, "spin–orbit": 0.0}}, {"dissociative attachment": "e⁻ + Hdmae → NMe2 + CH2CH2OH⁻", "eV": {"ωB97M-V": 2.75, "PBE0-D3(BJ)": 2.74, "r²SCAN-D4": 2.54, "B2GP-PLYP-D3(BJ)": 2.75, "CCSD(T)": 2.8}, "agreement": "They agree on its sign, and span 0.26 eV (9% of ωB97M-V's).", "of_which_eV": {"zero-point": -0.36, "spin–orbit": 0.0}}, {"ion pair": "e⁻ + Hdmae → NMe2⁺ (rearranged) + CH2CH2OH⁻ + e⁻", "eV": {"ωB97M-V": 8.51, "PBE0-D3(BJ)": 8.63, "r²SCAN-D4": 8.53, "B2GP-PLYP-D3(BJ)": 8.48, "CCSD(T)": 8.53}, "agreement": "They agree on its sign, and span 0.15 eV (2% of ωB97M-V's).", "of_which_eV": {"zero-point": -0.22, "spin–orbit": 0.0}}]}, {"parts": [{"species": "(CH3)2NCH2CH2", "spins": {"(CH3)2NCH2CH2": "doublet", "(CH3)2NCH2CH2⁺": "singlet", "(CH3)2NCH2CH2⁻": "singlet"}, "in_ωB97M-V_eV": {"adiabatic ionisation energy, to (CH3)2NCH2CH2⁺ (rearranged)": 4.66, "adiabatic electron affinity": 0.22}, "notes": ["(CH3)2NCH2CH2⁺ has 1 stretched or broken C–H bond (2.10 Å) and 1 new C–H contact at a bonding distance (1.10 Å).", "In the search's def2-SVP, the lowest form with the neutral's bonds is a singlet 3.0 eV higher, which may not be a minimum."]}, {"species": "OH", "name": "hydroxyl radical", "spins": {"OH": "doublet", "OH⁺": "triplet", "OH⁻": "singlet"}, "in_ωB97M-V_eV": {"adiabatic ionisation energy": 12.98, "adiabatic electron affinity": 1.7}}], "thresholds": [{"bond dissociation energy at 0 K": "Hdmae → (CH3)2NCH2CH2 + OH", "eV": {"ωB97M-V": 4.07, "PBE0-D3(BJ)": 3.95, "r²SCAN-D4": 3.78, "B2GP-PLYP-D3(BJ)": 3.97, "CCSD(T)": 4.06}, "agreement": "They agree on its sign, and span 0.29 eV (7% of ωB97M-V's).", "of_which_eV": {"zero-point": -0.34, "spin–orbit": 0.0}}, {"dissociative ionisation": "e⁻ + Hdmae → (CH3)2NCH2CH2⁺ (rearranged) + OH + 2 e⁻", "eV": {"ωB97M-V": 8.73, "PBE0-D3(BJ)": 8.67, "r²SCAN-D4": 8.59, "B2GP-PLYP-D3(BJ)": 8.61, "CCSD(T)": 8.75}, "agreement": "They agree on its sign, and span 0.16 eV (2% of ωB97M-V's).", "of_which_eV": {"zero-point": -0.21, "spin–orbit": 0.0}, "dissociation_energy_of_Hdmae⁺_into_these_in_ωB97M-V_eV": 1.13}, {"dissociative ionisation": "e⁻ + Hdmae → (CH3)2NCH2CH2 + OH⁺ + 2 e⁻", "eV": {"ωB97M-V": 17.05, "PBE0-D3(BJ)": 16.9, "r²SCAN-D4": 16.77, "B2GP-PLYP-D3(BJ)": 16.9, "CCSD(T)": 16.98}, "agreement": "They agree on its sign, and span 0.28 eV (2% of ωB97M-V's).", "of_which_eV": {"zero-point": -0.38, "spin–orbit": 0.0}, "dissociation_energy_of_Hdmae⁺_into_these_in_ωB97M-V_eV": 9.45}, {"dissociative attachment": "e⁻ + Hdmae → (CH3)2NCH2CH2⁻ + OH", "eV": {"ωB97M-V": 3.85, "PBE0-D3(BJ)": 3.87, "r²SCAN-D4": 3.71, "B2GP-PLYP-D3(BJ)": 3.83, "CCSD(T)": 3.81}, "agreement": "They agree on its sign, and span 0.16 eV (4% of ωB97M-V's).", "of_which_eV": {"zero-point": -0.39, "spin–orbit": 0.0}}, {"dissociative attachment": "e⁻ + Hdmae → (CH3)2NCH2CH2 + OH⁻", "eV": {"ωB97M-V": 2.36, "PBE0-D3(BJ)": 2.37, "r²SCAN-D4": 2.17, "B2GP-PLYP-D3(BJ)": 2.23, "CCSD(T)": 2.28}, "agreement": "They agree on its sign, and span 0.20 eV (8% of ωB97M-V's).", "of_which_eV": {"zero-point": -0.34, "spin–orbit": 0.0}}, {"ion pair": "e⁻ + Hdmae → (CH3)2NCH2CH2⁺ (rearranged) + OH⁻ + e⁻", "eV": {"ωB97M-V": 7.02, "PBE0-D3(BJ)": 7.1, "r²SCAN-D4": 6.98, "B2GP-PLYP-D3(BJ)": 6.87, "CCSD(T)": 6.97}, "agreement": "They agree on its sign, and span 0.23 eV (3% of ωB97M-V's).", "of_which_eV": {"zero-point": -0.21, "spin–orbit": 0.0}}]}, {"parts": [{"species": "dmae", "name": "2-dimethylaminoethoxyl radical", "spins": {"dmae": "doublet", "dmae⁺": "singlet", "dmae⁻": "singlet"}, "in_ωB97M-V_eV": {"adiabatic ionisation energy, to dmae⁺ (rearranged)": 4.69, "adiabatic electron affinity": 1.74}, "notes": ["dmae⁺ has 1 stretched or broken C–H bond (2.31 Å) and 1 new N–H contact at a bonding distance (1.03 Å).", "In the search's def2-SVP, the lowest form with the neutral's bonds is a triplet 3.1 eV higher, which may not be a minimum."]}, {"species": "H", "name": "hydrogen atom", "spins": {"H": "doublet", "H⁺": "singlet", "H⁻": "singlet"}, "in_ωB97M-V_eV": {"adiabatic ionisation energy": 13.45, "adiabatic electron affinity": 0.76}}], "thresholds": [{"bond dissociation energy at 0 K": "Hdmae → dmae + H", "eV": {"ωB97M-V": 4.41, "PBE0-D3(BJ)": 4.17, "r²SCAN-D4": 4.0, "B2GP-PLYP-D3(BJ)": 4.43, "CCSD(T)": 4.5}, "agreement": "They agree on its sign, and span 0.50 eV (11% of ωB97M-V's).", "of_which_eV": {"zero-point": -0.39, "spin–orbit": 0.0}}, {"dissociative ionisation": "e⁻ + Hdmae → dmae⁺ (rearranged) + H + 2 e⁻", "eV": {"ωB97M-V": 9.09, "PBE0-D3(BJ)": 9.07, "r²SCAN-D4": 9.07, "B2GP-PLYP-D3(BJ)": 8.98, "CCSD(T)": 9.1}, "agreement": "They agree on its sign, and span 0.12 eV (1% of ωB97M-V's).", "of_which_eV": {"zero-point": -0.26, "spin–orbit": 0.0}, "dissociation_energy_of_Hdmae⁺_into_these_in_ωB97M-V_eV": 1.5}, {"dissociative ionisation": "e⁻ + Hdmae → dmae + H⁺ + 2 e⁻", "eV": {"ωB97M-V": 17.86, "PBE0-D3(BJ)": 17.81, "r²SCAN-D4": 17.61, "B2GP-PLYP-D3(BJ)": 18.0, "CCSD(T)": 18.1}, "agreement": "They agree on its sign, and span 0.49 eV (3% of ωB97M-V's).", "of_which_eV": {"zero-point": -0.39, "spin–orbit": 0.0}, "dissociation_energy_of_Hdmae⁺_into_these_in_ωB97M-V_eV": 10.26}, {"dissociative attachment": "e⁻ + Hdmae → dmae⁻ + H", "eV": {"ωB97M-V": 2.67, "PBE0-D3(BJ)": 2.61, "r²SCAN-D4": 2.5, "B2GP-PLYP-D3(BJ)": 2.61, "CCSD(T)": 2.66}, "agreement": "They agree on its sign, and span 0.17 eV (6% of ωB97M-V's).", "of_which_eV": {"zero-point": -0.44, "spin–orbit": 0.0}}, {"dissociative attachment": "e⁻ + Hdmae → dmae + H⁻", "eV": {"ωB97M-V": 3.64, "PBE0-D3(BJ)": 3.59, "r²SCAN-D4": 3.33, "B2GP-PLYP-D3(BJ)": 3.92, "CCSD(T)": 3.78}, "agreement": "They agree on its sign, and span 0.59 eV (16% of ωB97M-V's).", "of_which_eV": {"zero-point": -0.39, "spin–orbit": 0.0}}, {"ion pair": "e⁻ + Hdmae → dmae⁺ (rearranged) + H⁻ + e⁻", "eV": {"ωB97M-V": 8.33, "PBE0-D3(BJ)": 8.49, "r²SCAN-D4": 8.39, "B2GP-PLYP-D3(BJ)": 8.47, "CCSD(T)": 8.38}, "agreement": "They agree on its sign, and span 0.16 eV (2% of ωB97M-V's).", "of_which_eV": {"zero-point": -0.26, "spin–orbit": 0.0}}]}, {"parts": [{"species": "(CH3)2NCHCH2OH", "spins": {"(CH3)2NCHCH2OH": "doublet", "(CH3)2NCHCH2OH⁺": "singlet", "(CH3)2NCHCH2OH⁻": "singlet"}, "in_ωB97M-V_eV": {"adiabatic ionisation energy": 5.34, "adiabatic electron affinity": 0.25}}, {"species": "H", "name": "hydrogen atom", "spins": {"H": "doublet", "H⁺": "singlet", "H⁻": "singlet"}, "in_ωB97M-V_eV": {"adiabatic ionisation energy": 13.45, "adiabatic electron affinity": 0.76}}], "thresholds": [{"bond dissociation energy at 0 K": "Hdmae → (CH3)2NCHCH2OH + H", "eV": {"ωB97M-V": 3.85, "PBE0-D3(BJ)": 3.7, "r²SCAN-D4": 3.65, "B2GP-PLYP-D3(BJ)": 3.8, "CCSD(T)": 3.92}, "agreement": "They agree on its sign, and span 0.27 eV (7% of ωB97M-V's).", "of_which_eV": {"zero-point": -0.39, "spin–orbit": 0.0}}, {"dissociative ionisation": "e⁻ + Hdmae → (CH3)2NCHCH2OH⁺ + H + 2 e⁻", "eV": {"ωB97M-V": 9.19, "PBE0-D3(BJ)": 9.1, "r²SCAN-D4": 9.11, "B2GP-PLYP-D3(BJ)": 9.09, "CCSD(T)": 9.23}, "agreement": "They agree on its sign, and span 0.14 eV (2% of ωB97M-V's).", "of_which_eV": {"zero-point": -0.3, "spin–orbit": 0.0}, "dissociation_energy_of_Hdmae⁺_into_these_in_ωB97M-V_eV": 1.59}, {"dissociative ionisation": "e⁻ + Hdmae → (CH3)2NCHCH2OH + H⁺ + 2 e⁻", "eV": {"ωB97M-V": 17.3, "PBE0-D3(BJ)": 17.34, "r²SCAN-D4": 17.26, "B2GP-PLYP-D3(BJ)": 17.37, "CCSD(T)": 17.52}, "agreement": "They agree on its sign, and span 0.26 eV (2% of ωB97M-V's).", "of_which_eV": {"zero-point": -0.39, "spin–orbit": 0.0}, "dissociation_energy_of_Hdmae⁺_into_these_in_ωB97M-V_eV": 9.71}, {"dissociative attachment": "e⁻ + Hdmae → (CH3)2NCHCH2OH⁻ + H", "eV": {"ωB97M-V": 3.6, "PBE0-D3(BJ)": 3.58, "r²SCAN-D4": 3.52, "B2GP-PLYP-D3(BJ)": 3.59, "CCSD(T)": 3.61}, "agreement": "They agree on its sign, and span 0.09 eV (2% of ωB97M-V's).", "of_which_eV": {"zero-point": -0.47, "spin–orbit": 0.0}}, {"dissociative attachment": "e⁻ + Hdmae → (CH3)2NCHCH2OH + H⁻", "eV": {"ωB97M-V": 3.09, "PBE0-D3(BJ)": 3.12, "r²SCAN-D4": 2.97, "B2GP-PLYP-D3(BJ)": 3.29, "CCSD(T)": 3.2}, "agreement": "They agree on its sign, and span 0.32 eV (10% of ωB97M-V's).", "of_which_eV": {"zero-point": -0.39, "spin–orbit": 0.0}}, {"ion pair": "e⁻ + Hdmae → (CH3)2NCHCH2OH⁺ + H⁻ + e⁻", "eV": {"ωB97M-V": 8.42, "PBE0-D3(BJ)": 8.51, "r²SCAN-D4": 8.43, "B2GP-PLYP-D3(BJ)": 8.58, "CCSD(T)": 8.51}, "agreement": "They agree on its sign, and span 0.16 eV (2% of ωB97M-V's).", "of_which_eV": {"zero-point": -0.3, "spin–orbit": 0.0}}]}], "notes": ["In ωB97M-V the lowest dissociative ionisation here is e⁻ + Hdmae → (CH3)2NCH2CH2⁺ (rearranged) + OH + 2 e⁻, at 8.73 eV. It's the lowest in the other methods too.", "Of the thresholds given, the lowest whose ion keeps its own bonds is e⁻ + Hdmae → CH2NMe2⁺ + CH2OH + 2 e⁻, at 8.85 eV.", "In ωB97M-V the lowest dissociative attachment here is e⁻ + Hdmae → (CH3)2NCH2CH2 + OH⁻, at 2.36 eV. It's the lowest in the other methods too."]}, "structures": [{"species": "Hdmae", "spin": "singlet", "starts_relaxed": {"by the learned potential": 32, "by DFT": 1}, "in_ωB97X-D3(BJ)": {"parts": [{"part": "CH3", "count": 2, "distances_Å": {"C–H": [1.099, 1.101, 1.111]}, "Hirshfeld_charge_e": 0.07}, {"part": "N", "count": 1, "distances_Å": {"C–N": [1.455, 1.456, 1.462]}, "Hirshfeld_charge_e": -0.15}, {"part": "CH2", "count": 1, "distances_Å": {"C–H": [1.101, 1.112]}, "Hirshfeld_charge_e": 0.06}, {"part": "CH2", "count": 1, "distances_Å": {"C–C": 1.526, "C–H": [1.102, 1.108]}, "Hirshfeld_charge_e": 0.08}, {"part": "OH", "count": 1, "distances_Å": {"C–O": 1.415, "O–H": 0.971}, "Hirshfeld_charge_e": -0.12}], "zero_point_energy_eV": 4.236, "atoms_Å": "C 0.000 0.000 0.000; N 0.234 1.205 0.783; C -0.992 1.660 1.419; C 0.871 2.263 0.001; C 2.350 1.956 -0.216; O 2.983 1.670 1.017; H 0.943 -0.377 -0.422; H -0.710 0.173 -0.837; H -0.415 -0.787 0.647; H -0.782 2.529 2.061; H -1.773 1.950 0.684; H -1.402 0.858 2.053; H 0.361 2.429 -0.973; H 0.794 3.198 0.579; H 2.848 2.831 -0.662; H 2.474 1.115 -0.926; H 2.312 1.201 1.538"}}, {"species": "Hdmae⁺", "spin": "doublet", "⟨S²⟩_in_ωB97M-V": 0.75, "starts_relaxed": {"by the learned potential": 60, "by DFT": 2}, "in_ωB97X-D3(BJ)": {"parts": [{"part": "CH3", "count": 2, "distances_Å": {"C–H": [1.096, 1.102, 1.106]}, "Hirshfeld_charge_e": 0.28, "Hirshfeld_spin": 0.12}, {"part": "N", "count": 1, "distances_Å": {"C–N": [1.442, 1.443, 1.451]}, "Hirshfeld_charge_e": 0.1, "Hirshfeld_spin": 0.64}, {"part": "CH2", "count": 1, "distances_Å": {"C–H": [1.098, 1.102]}, "Hirshfeld_charge_e": 0.19, "Hirshfeld_spin": 0.06}, {"part": "CH2", "count": 1, "distances_Å": {"C–C": 1.536, "C–H": [1.104, 1.105]}, "Hirshfeld_charge_e": 0.16, "Hirshfeld_spin": 0.05}, {"part": "OH", "count": 1, "distances_Å": {"C–O": 1.411, "O–H": 0.965}, "Hirshfeld_charge_e": -0.02, "Hirshfeld_spin": 0.01}], "zero_point_energy_eV": 4.194, "atoms_Å": "C 0.000 0.000 0.000; N -0.862 1.154 0.092; C -2.169 1.027 0.688; C -0.349 2.476 -0.213; C 0.623 2.924 0.889; O -0.074 2.807 2.110; H 0.908 0.240 -0.565; H -0.550 -0.826 -0.479; H 0.265 -0.317 1.026; H -2.138 1.560 1.658; H -2.910 1.532 0.047; H -2.428 -0.028 0.832; H 0.173 2.435 -1.183; H -1.198 3.169 -0.272; H 0.918 3.963 0.660; H 1.533 2.297 0.874; H 0.414 3.248 2.816"}}], "run_times": ["search over shapes, conformers and spins, with the learned potential OrbMol-v2, 6 runs (5 to 17 atoms): 15 to 38 s each on 4 vCPUs (AMD EPYC, Intel Xeon).", "ωB97X-D3(BJ) relaxations of a neutral species, with its vibrations, and its single points in four functionals and with spin–orbit coupling, and its ions at that structure, its Hartree–Fock orbitals and its dipole in small fields, in PySCF, 3 runs (16 to 17 atoms): 399 to 694 s each on 8 vCPUs (AMD EPYC).", "CCSD(T) in a quadruple-zeta basis, in PySCF, 14 runs (16 to 17 atoms): 193 to 1,561 s each on 16 vCPUs (AMD EPYC, Intel Xeon).", "search over the ions' shapes, conformers and spins, with the learned potential OrbMol-v2, 8 runs (5 to 17 atoms): 27 to 317 s each on 4 vCPUs (AMD EPYC).", "ωB97X-D3(BJ) relaxations of a cation, with its vibrations, and its single points in four functionals and with spin–orbit coupling, in PySCF, 3 runs (16 to 17 atoms): 318 to 791 s each on 8 vCPUs (AMD EPYC, Intel Xeon).", "ωB97X-D3(BJ) relaxations of an anion, in PySCF (17 atoms): 218 s on 8 vCPUs (AMD EPYC).", "ωB97X-D3(BJ) relaxations of a neutral species, with its vibrations, and its single points in four functionals and with spin–orbit coupling, and its ions at that structure, its Hartree–Fock orbitals and its dipole in small fields, in PySCF, 7 runs (1 to 15 atoms): 6 to 741 s each on 4 vCPUs (AMD EPYC).", "CCSD(T) in a quadruple-zeta basis, in PySCF, 8 runs (12 to 15 atoms): 62 to 829 s each on 8 vCPUs (AMD EPYC, Intel Xeon).", "ωB97X-D3(BJ) relaxations of a cation, with its vibrations, and its single points in four functionals and with spin–orbit coupling, in PySCF, 7 runs (1 to 15 atoms): 4 to 373 s each on 4 vCPUs (AMD EPYC, Intel Xeon).", "ωB97X-D3(BJ) relaxations of an anion, with its vibrations, and its single points in four functionals and with spin–orbit coupling, in PySCF, 7 runs (1 to 15 atoms): 4 to 475 s each on 4 vCPUs (AMD EPYC).", "CCSD(T) in a quadruple-zeta basis, in PySCF, 15 runs (1 to 9 atoms): 4 to 250 s each on 4 vCPUs (AMD EPYC, Intel Xeon).", "ωB97X-D3(BJ) relaxations of an anion, with its vibrations, and its single points in four functionals and with spin–orbit coupling, in PySCF, 2 runs (16 atoms): 386 to 450 s each on 8 vCPUs (AMD EPYC).", "ωB97X-D3(BJ) relaxations of a cation, with a single point in ωB97M-V, in PySCF (16 atoms): 28 s on 4 vCPUs (AMD EPYC)."]}